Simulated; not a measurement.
{"formula": "K2NpTaO6", "space_group": "Fm-3m", "property": "relaxed structure and formation energy", "method": {"name": "r²SCAN", "program": "dft", "known_error": "On compounds of Pa to Cm in our tests, with or without rVV10, it missed over 50 measured formation enthalpies by 0.07 to 0.08 eV per atom and 147 volumes by 2.2% on average."}, "notes": ["A learned potential took the relaxation's first steps, and DFT finished it. No distortion of lower symmetry was looked for, except any that an order of spins or orbitals brings, so the crystal may be unstable against one.", "The values with spin–orbit coupling rest on a further run, with no atom moved and the spins started along c. All the others leave it out. With Pa to Cm we haven't tested the coupling's effect on the formation energy against measurement, and it can differ much between functionals and between programs.", "The hull is built from a list of measured and predicted phases of these elements, in the same method. Most of those were relaxed by a learned potential and then loosely by DFT, which in a few left the potential's cell as it was.", "In our tests the cohesive energies of 22 transition metals missed by 0.4 eV per atom on average, and a compound carries its elements' errors in proportion.", "In our tests the cohesive energies of Th to Cm missed by up to 1 eV per atom.", "The formation energy is relative to bcc K, α-Np, bcc Ta and O₂ molecules.", "Our list of phases has no other structure of this formula, so none was compared.", "A partly filled 5f shell has several states in r²SCAN, and a calculation can end in one that is up to 0.1 eV per atom above the lowest, with another gap and another ranking of the magnetic orders.", "The moments on neptunium are the spins alone, without the orbital moment, which opposes the spin and is usually as large or larger. The real moments on neptunium, and their order, may be quite different, or they may vanish.", "Neptunium has no stable isotope, so this crystal is radioactive.", "Its gap is called direct or indirect in the zone of the magnetic cell, which is twice as large as the crystal's primitive cell and folds its bands. r²SCAN puts the filled 5f levels of neptunium too high and the empty ones too low, so the real gap may be much wider than r²SCAN's, as it was by 1.5 to 2 eV in our tests of three dioxides.", "With spin–orbit coupling a gap in r²SCAN is usually too narrow, so it needn't be nearer the real one than the gap without.", "r²SCAN can choose the wrong magnetic order, or give one to a crystal that really has none."], "caution": "Some of these results are doubtful; see the notes after them.", "structure": {"cell": {"a": 8.275}, "sites": [["K", "8c", 0.25, 0.25, 0.25], ["Np", "4a", 0, 0, 0], ["Ta", "4b", 0.5, 0.5, 0.5], ["O", "24e", 0.2592, 0, 0]], "relaxed_in": "r²SCAN", "before_relaxation": {"source": "a calculated one from the Alexandria database", "space_group": "Fm-3m", "cell": {"a": 8.336}, "sites": [["K", "8c", 0.25, 0.25, 0.25], ["Np", "4a", 0, 0, 0], ["Ta", "4b", 0.5, 0.5, 0.5], ["O", "24e", 0.2583, 0, 0]]}}, "values": {"formation_energy_eV_per_atom": -2.937, "energy_above_hull_meV_per_atom": 33, "cohesive_energy_eV_per_atom": 6.04, "band_gap_eV": 0.82, "gap_is_direct": true, "least_direct_gap_eV": 0.82, "density_g_per_cm3": 6.94, "volume_Å3_per_atom": 14.16, "magnetic_order": "antiferromagnetic", "kind_of_order_is_decided_in_this_method": true, "net_moment_μB_per_formula_unit": 0.0, "formation_energy_with_spin_orbit_eV_per_atom": -2.952, "band_gap_with_spin_orbit_eV": 0.6, "dimensions_of_bonding": 3, "is_polar": false, "nearest_neighbours_Å": {"Ta–O": 1.99, "Np–O": 2.14, "K–O": 2.93}, "neighbours": {"K": "12 O at 2.93 Å [KO₁₂ cuboctahedron]", "Np": "6 O at 2.14 Å [NpO₆ octahedron]", "Ta": "6 O at 1.99 Å [TaO₆ octahedron]", "O": "1 Ta at 1.99 Å, 1 Np at 2.14 Å and 4 K at 2.93 Å"}, "shortest_distances_of_other_pairs_Å": {"K–Np": 3.58, "K–Ta": 3.58}, "lowest_mixture_of_other_formulas": [{"formula": "KTaO3", "space_group": "Pm-3m", "share_of_atoms": 0.5, "formation_energy_eV_per_atom": -2.928, "structure_is_from": "the Materials Project"}, {"formula": "K2NpO4", "space_group": "I4/mmm", "share_of_atoms": 0.35, "formation_energy_eV_per_atom": -2.722, "structure_is_from": "the Materials Project"}, {"formula": "NpO2", "space_group": "Fm-3m", "share_of_atoms": 0.15, "formation_energy_eV_per_atom": -3.689, "structure_is_from": "the Materials Project"}], "energy_above_that_mixture_meV_per_atom": 33}, "notes_on_the_results": {"notes": ["Through its 6 O, Np shares corners with 6 Ta. Through its 6 O, Ta shares corners with 6 Np. That count leaves out K.", "A distortion to a lower symmetry strains the crystal by up to 0.5%, which is averaged out in the structure that is given.", "Spin–orbit coupling changes the gap by at most a third, and on average narrows the direct gaps by under a third of the least one, so the bands are taken not to be inverted by it."]}, "run_times": {"relaxation_and_ground_state": ["The learned potential PET-OMat, first guess at the structure, which DFT may not use (10 atoms): 8 s on 4 vCPUs (Intel Xeon).", "r²SCAN single point, 15 runs: from 6 s (10 atoms, 6×6×6 k-mesh, light settings) to 42 s (10 atoms, 320 k-points, spin-polarised) on 4 vCPUs (Intel Xeon), summing to 4.7 min.", "r²SCAN single point, 12 runs (spin-polarised): from 11 s (10 atoms, 128 k-points, light settings) to 57 s (20 atoms, 392 k-points) on 16 vCPUs, summing to 4.2 min.", "r²SCAN relaxation, 3 runs (spin-polarised): from 23 s (10 atoms, 7×7×7 k-mesh, 4 steps) to 1.9 min (20 atoms, 196 k-points, 4 steps) on 16 vCPUs (Intel Xeon), summing to 2.8 min.", "r²SCAN single point with band energies, 2 runs (20 atoms, 200 k-points, spin-polarised): 40 s (bands at 68 k-points) and 46 s (bands at 13 k-points) on 16 vCPUs (Intel Xeon).", "r²SCAN single point with band energies (20 atoms, 49 k-points, bands at 8 k-points, spin-polarised): 54 s on 4 vCPUs (Intel Xeon).", "r²SCAN+SOC single point with band energies, 2 runs (20 atoms, 49 k-points): 6.9 min (bands at 8 k-points) and 15 min (with a search for the band edges over many further k-points) on 16 vCPUs (Intel Xeon).", "Together these used 8.4 vCPU-hours."]}}